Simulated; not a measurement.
{"formula": "Ca2CuGe2", "space_group": "C2/m", "property": "surface energy and work function", "of": {"face": "(0 1 0)", "termination": "Ca2CuGe2, with Ca2CuGe2 at 2.18 Å beneath it as cut"}, "method": {"name": "r²SCAN on a slab", "program": "dft", "known_error": "In our r²SCAN tests, work functions were 0.2 eV too low on average and up to 0.7 (37 faces of 16 crystals), and five elements' mean surface energies within 21% of measurement; compounds' are untested."}, "notes": ["The surface stress is rough: in our test on one face of a metal, it went from 0.8 to 1.9 N/m with the mesh and the thickness.", "The cut breaks 20.5 Ca–Ge (3.04 to 3.25 Å), 8.2 Ca–Cu (3.05 to 3.25 Å), 6.2 Ca–Ca (3.79 Å) and 4.1 Cu–Ge (2.50 Å) bonds per nm², for the two new faces together.", "The slab is bare and stoichiometric. A learned potential (PET-OMat) chose its cut and starting positions, from which r²SCAN relaxed it. A reconstruction may have been missed, and no other thickness was tried."], "structure": {"cell": {"a": 10.551, "b": 4.355, "c": 10.525, "beta": 118.75}, "sites": [["Ca", "4i", 0.0155, 0, 0.3321], ["Ca", "4i", 0.1891, 0, 0.1079], ["Cu", "4i", 0.2723, 0, 0.6468], ["Ge", "4i", 0.3587, 0, 0.4393], ["Ge", "4i", 0.4883, 0, 0.1162]], "relaxed_in": "r²SCAN", "starting_structure": "a calculated one from the Alexandria database", "slab": {"atoms": 50, "thickness_A": 10.9, "surface_cell": {"a": 10.52, "b": 10.55, "gamma": 61.3}}}, "values": {"surface_energy_J_per_m2": 1.15, "work_function_eV": 3.43, "tensile_surface_stress_averaged_over_directions_N_per_m": 0.4, "outer_atoms_move_out_from_slab_middle_A": {"Cu": -0.25, "Ge": -0.01, "Ca": 0.0}}, "ground_state": {"method": "r²SCAN", "program": "dft", "energy_above_hull_meV_per_atom": 6, "magnetic_order": "none"}, "run_times": {"this_property": ["The learned potential PET-OMat, first guess at the structure, which DFT may not use (10 atoms): 7 s on 4 vCPUs (Intel Xeon).", "The learned potential PET-OMat, screening and relaxations of candidate slabs, 3 runs (at most 112 atoms): from 36 s (1 face) to 2.7 min (14 faces) on 16 vCPUs, summing to 4.0 min.", "r²SCAN relaxation in a fixed cell, 3 runs (cell with vacuum, 5 steps): from 35 s (30 atoms, 36 k-points) to 69 s (20 atoms, 81 k-points) on 16 vCPUs, summing to 2.6 min.", "r²SCAN single point, 6 runs: from 20 s (10 atoms, 1,080 k-points) to 2.2 min (30 atoms, 78 k-points, cell with vacuum) on 16 vCPUs, summing to 5.8 min.", "Together these used 3.3 vCPU-hours.", "These runs were for 3 cuts of its faces together."]}}